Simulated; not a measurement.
{"step": "BH2F* → BH2* + F*", "face": "Mo(321)", "about": "Part of a network of reactions for the thermal atomic layer deposition of Mo on itself. The slab was cut from the crystal at rev-vdW-DF2's lattice (a = 3.149 Å), and is 8.2 Å thick, with its lowest 45% of atoms held. It has narrow (110) terraces, between close-packed steps. In rev-vdW-DF2's tests of this slab with Cl, CO and an adatom, a finer k-mesh than the energies' moved an energy of adsorption by up to 0.02 eV (0.9%), a wider cell (where the site was the same) by 0.010 eV (0.5%), and more held layers by 0.007 eV (0.4%), where the percentages are of those energies' mean size.", "method": "Plane-wave PAW DFT in our DFT code. rev-vdW-DF2 made the structures and vibrations, from starts that learned potentials proposed, and r²SCAN+rVV10, optB88-vdW and RPBE are single points on those structures. optB88-vdW is close kin to rev-vdW-DF2, so their agreement shows little, and RPBE has no dispersion, so it binds large fragments too weakly. A star marks what is adsorbed. Each fragment is alone in its cell on a clean face, where a film that grows is crowded and rough. Energies are electronic, with no zero-point energy unless they say so. The slab is Mo66, with its lowest 30 atoms held, in a cell of 1.11 nm² by 22.5 Å, with a dipole correction. Its k-mesh is 2×2 shifted for structures and 3×3 for energies, which are extrapolated from a Gaussian smearing of 0.2 eV. Each energy had a search for lower electronic states. rev-vdW-DF2's also tested for a magnet, and the other methods have spin only where it found one. Wavenumbers are with the slab held still, so by the reduced mass the stretch of a bond to one of its atoms is too low, by up to about half where that atom is much the lighter. Reactants and products are each at their lowest found, and apart, from runs that aren't among those timed here. Free molecules and solids were relaxed in rev-vdW-DF2 too, in cells and meshes of their own, and each method has one cutoff for them and the slab. Atoms count as bonded within 1.22 times the sum of their covalent radii plus 0.1 Å, and hollows of different stacking aren't told apart.", "search": "The learned potential PET-MAD began 18 scans and 40 guesses with the bonds half made, and refined the lowest, which it also tried at 24 other places. Another learned potential climbed from 32 copies of the lowest tops. DFT tried 4 of the lowest paths, and a lower one may exist. Moves between sites and conformers are taken to be faster than the step. One calculator jumped between all these structures, which is the likely cause of any warning on its trajectory's energy.", "known_errors": ["Against 15 barriers of small molecules on Ru, Rh, Ir and NiAl, derived from measurements (three are those of functionals that match molecular beams, one of them RPBE), the mean absolute error was 0.41 eV (46% of the mean size) in rev-vdW-DF2, 0.50 (55%) in r²SCAN+rVV10, 0.35 (39%) in optB88-vdW and 0.16 (18%) in RPBE. On average rev-vdW-DF2 put the 7 from the gas 0.56 eV (77%) too low, the 5 splittings on the surface 0.29 eV (31%) too low and the 3 recombinations 0.28 eV (22%) too high. In rev-vdW-DF2, 29 differences between them of over 0.2 eV (0.87 on average) were 58% off, and 86% had the right sign. So rev-vdW-DF2 missed our pass mark (0.2 eV and 25%, with differences under 50% off and 85% right in sign). RPBE met it. Trends between faces are barely tested. No measured case had a halogen, a precursor or a large ligand, or was on Mo or a silicide.", "A random 162 steps were searched again on PET-MAD alone, about three times as hard and from another seed. In rev-vdW-DF2 its top was over 0.1 eV lower (about 14% of a typical barrier) in 24, and that much higher in 11. Only 10 of the lower ones were converged saddles that lead to the products, and those were at most 0.5 eV lower.", "As a test of the program alone, VASP made r²SCAN+rVV10 single points on the same structures for 1099 steps of smaller fragments without spin. Its barriers differed from our DFT code's by a mean 0.004 eV (0.6% of their mean size), and by at most 0.03."], "outcome": "The top is a saddle that was converged on DFT's forces, with a negative curvature along its mode. DFT relaxations from its two sides gave the structures before and after it. Those could stop at 0.05 eV/Å, so either may be a shelf and no true minimum.", "top_above_the_reactants_eV": {"rev-vdW-DF2": 0.25, "r²SCAN+rVV10": 0.23, "optB88-vdW": 0.24, "RPBE": 0.33, "range": "0.10 eV, 38% of their mean size (0.02 eV without RPBE)"}, "top_above_the_free_molecule_eV": {"rev-vdW-DF2": -1.75, "r²SCAN+rVV10": -2.0, "optB88-vdW": -1.63, "RPBE": -1.06, "range": "0.94 eV, 58% of their mean size (0.37 eV without RPBE)", "signs": "agree"}, "reaction_energy_eV": {"rev-vdW-DF2": -1.24, "r²SCAN+rVV10": -1.44, "optB88-vdW": -1.21, "RPBE": -1.28, "range": "0.23 eV, 18% of their mean size (0.23 eV without RPBE)", "signs": "agree"}, "rates": {"about": "By transition-state theory, at kT/h over the highest in free energy of the top and the two sides, with no tunnelling, diffusion or count of equivalent paths. Where two fragments meet, a constant is per site, and is to be multiplied by both coverages. The adsorbate's atoms vibrate harmonically on a rigid slab, with imaginary modes and those under 50 cm⁻¹ raised to that, which understates the entropy of what is loosely bound.", "°C": [200, 300, 400], "forward": {"rev-vdW-DF2_zero_point_change_to_the_top_eV": -0.04, "rev-vdW-DF2_prefactor_over_the_top_at_300_°C_per_s": "3.4e+12", "log10_rate_constant_per_s": {"rev-vdW-DF2": [10.3, 10.7, 11.0], "r²SCAN+rVV10": [10.5, 10.9, 11.2], "optB88-vdW": [10.4, 10.8, 11.1], "RPBE": [9.4, 10.0, 10.4], "range": [1.1, 0.9, 0.8], "range_without_RPBE": [0.2, 0.2, 0.2]}}, "backward": {"rev-vdW-DF2_zero_point_change_to_the_top_eV": 0.0, "rev-vdW-DF2_prefactor_over_the_top_at_300_°C_per_s": "5.6e+12", "log10_rate_constant_per_s": {"rev-vdW-DF2": [-3.2, -0.4, 1.6], "r²SCAN+rVV10": [-5.0, -1.9, 0.3], "optB88-vdW": [-2.7, 0.0, 1.9], "RPBE": [-4.4, -1.4, 0.8], "range": [2.3, 1.9, 1.6], "range_without_RPBE": [2.3, 1.9, 1.6]}}, "from_the_gas": {"about": "Of an ideal gas that is trapped at every collision, and then either leaves or takes this step, on 15 sites a nm².", "collisions_per_site_and_s_at_10_Pa": [14000.0, 13000.0, 12000.0], "log10_chance_per_collision": {"rev-vdW-DF2": [0.0, 0.0, 0.0], "r²SCAN+rVV10": [0.0, 0.0, 0.0], "optB88-vdW": [0.0, 0.0, 0.0], "RPBE": [0.0, 0.0, 0.0], "range": [0.0, 0.0, 0.0], "range_without_RPBE": [0.0, 0.0, 0.0]}}}, "in_rev-vdW-DF2": {"apart": {"BH2F*": "B to 3 Mo; H to 1 Mo (×2)", "BH2*": "B to 4 Mo; H to 1 Mo (×2)", "F*": "F to 2 Mo"}, "along_the_path": {"before": {"eV_against_the_top_on_the_structures_mesh": -0.24, "parting_B1–F4_Å": 1.41, "bonded": "B to 3 Mo; H to 1 Mo (×2)"}, "top": {"eV_against_the_top_on_the_structures_mesh": 0.0, "parting_B1–F4_Å": 1.88, "bonded": "B to 3 Mo; H to 1 Mo (×2); F to 2 Mo"}, "after": {"eV_against_the_top_on_the_structures_mesh": -0.77, "parting_B1–F4_Å": 3.26, "bonded": "B to 3 Mo; H to 1 Mo (×2); F to 2 Mo"}}, "at_the_top": {"bonds_to_the_slab_Å": {"B1–Mo(s)": [2.29, 2.32, 2.34], "H2–Mo(s)": [2.01], "H3–Mo(s)": [1.98], "F4–Mo(s)": [2.29, 2.33]}, "own_bonds_Å": {"B1–H2": 1.28, "B1–H3": 1.28, "B1–F4": 1.88}, "bader_charge_e": -1.07, "bader_charges_e": {"B1": 0.75, "H2": -0.53, "H3": -0.54, "F4": -0.74}, "work_function_eV": {"clean": 4.45, "with_it": 4.5}, "d_band_centre_of_the_bonded_atoms_when_clean_eV": -0.19, "largest_move_of_a_slab_atom_Å": 0.12, "wavenumbers_cm-1": "309i 144 208 310 376 403 540 803 1006 1217 1938 1994", "structure_Å": "B1 0.00 0.00 0.52; H2 -0.43 1.06 1.10; H3 1.10 -0.39 1.04; F4 -1.09 -1.24 1.41; Mo(s) -0.98 -0.41 -1.56; Mo(s) -0.07 2.02 -0.63; Mo(s) 1.95 0.10 -0.68; Mo(s) -2.97 -1.18 0.04; Mo(s) -0.91 -3.04 0.01"}}, "notes": ["No barrier was sought between the gas and its adsorbed state."], "run_times": ["a search for a fragment's poses with the learned potential PET-MAD (70 atoms): 123 s on 16 vCPUs (AMD EPYC).", "a search for a step's saddles with the learned potential PET-MAD (70 atoms): 297 s on 16 vCPUs (AMD EPYC).", "rev-vdW-DF2 search for a saddle and its ends in our DFT code, with the learned potential PET-MAD choosing the steps, 2 runs (70 atoms): 702 to 975 s each on 16 vCPUs (AMD EPYC, Intel Xeon).", "rev-vdW-DF2 relaxation of a slab in our DFT code (66 atoms): 29 s on 16 vCPUs (AMD EPYC).", "rev-vdW-DF2 single point on a slab in our DFT code, with a search for lower electronic states, 3 runs (66 to 70 atoms): 15 to 452 s each on 16 vCPUs (AMD EPYC, Intel Xeon).", "r²SCAN+rVV10 single point on a slab in our DFT code, with a search for lower electronic states, 2 runs (66 to 70 atoms): 109 to 339 s each on 16 vCPUs (AMD EPYC, Intel Xeon).", "optB88-vdW single point on a slab in our DFT code, with a search for lower electronic states, 2 runs (66 to 70 atoms): 31 to 62 s each on 16 vCPUs (AMD EPYC).", "RPBE single point on a slab in our DFT code, with a search for lower electronic states, 2 runs (66 to 70 atoms): 29 to 44 s each on 16 vCPUs (AMD EPYC).", "searches for saddles and their ends with a learned potential, and not DFT (70 atoms): 21 s on one shared H100.", "rev-vdW-DF2 force constants of an adsorbate by finite differences in our DFT code (70 atoms): 285 s on 16 vCPUs (AMD EPYC)."]}